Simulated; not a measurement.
{"title": "A matched pair for the selective deposition of SiO₂: Si(OH)(OtBu)₃, with BuSH as the inhibitor, on Ru(0001) and on SiO₂", "precursor": "Si(OH)(OtBu)₃ [tris(tert-butoxy)(hydroxy)silane]", "inhibitor": "BuSH [butanethiol]", "co-reactant": "H₂O [water]", "series": ["Selective deposition: Si(OH)(OtBu)₃ [tris(tert-butoxy)(hydroxy)silane], after BuSH [butanethiol], on two surfaces. The first is each member in turn, and the second is amorphous SiO₂ with 4.1 OH per nm²", "Selective deposition: each precursor, after BuSH [butanethiol], on two surfaces. The first is bare Ru(0001), and the second is amorphous SiO₂ with 4.1 OH per nm²"], "method": "Plane-wave PAW DFT, on periodic slabs. Learned potentials quenched any glass and proposed the poses and paths, and r²SCAN+rVV10 refined the lowest, so it gives the structures, bond lengths and charges. The other functionals' energies are single points on those structures, with hybrids only where the slab has a gap. A lower pose or path may exist, and only a few sorts of first reaction were searched. On a layer those were up to three sorts at what is left of the surface, and one attack on the inhibitor.", "known_errors": "Such calculations failed our test of whether they predict a measured selectivity. A kinetic rule, which we fixed beforehand, turned their energies into a call of growth on one surface, on the other, or with no selectivity. It was right for 22 of 50 published cases (44%), where always saying “no selectivity” is right for 25. Of the 25 selective cases it got 6 and had 3 backwards, and it called 9 of the other 25 selective. Where all the functionals agreed it was right for 19 of 38. On 24 further cases it got 11, as does that same guess. This tests the slabs, the energies and that rule together, and says nothing of any one energy's accuracy. The simpler comparisons of rates that are given here weren't tested themselves, and neither they nor the methods' agreement should be read as a forecast of whether or where a film grows. Each surface is one small, ideal patch, which is taken to stay as it is. A rate is that of the most reactive site that was found, however scarce, so a face with few such sites can seem as reactive as one with many. Steps, grain boundaries, dirt, later reactions, the precursor's decomposition in the gas and the growth of nuclei are left out, so a ratio of first steps' rates isn't a film's selectivity. This method's transition states missed our check against measurements: r²SCAN+rVV10 put 18 of 19, mostly of small molecules on silicon and metals, lower against the gas than experiments do, and was off by 0.38 eV on average (76% of their mean size, or 3.7 decades in a rate at 250 °C), and rev-vdW-DF2 by 0.30 eV (59%). A second check judged r²SCAN+rVV10's mean errors by pass marks that we fixed beforehand. Its measurements are mostly of small molecules, and its desorptions mostly of weakly bound ones, near 200 K. The 55 free-energy barriers to desorption from metals were 22% off, mostly too high, which passes, but is no better than guessing one value for all (rev-vdW-DF2 was 30% off, mostly too low, and misses). Without Au and Ag r²SCAN+rVV10's error is 32%, which would miss. The 31 on bare oxides and graphite were 18% off, which passes (rev-vdW-DF2 was 29% off, and misses). The 20 prefactors of desorption were 1.5 decades off, mostly too high, which only just passes, but is no better than guessing one value for all. The 16 free-energy barriers to a first reaction on metals were 26% off, mostly too low, which misses (rev-vdW-DF2 was 26% off, mostly too low, and misses). The 14 free-energy barriers to a layer's decomposition on metals were 51% off, mostly too high, which misses, and is no better than guessing one value for all (rev-vdW-DF2 was 50% off, and misses). The worst was four times too high, in a perfect layer that left its fragments no free site, and 3 more layers gave no value. The 10 chances that a precursor reacts at a collision were 4.2 decades off, too high in 8, which misses, and is no better than guessing one value for all (rev-vdW-DF2 was 4.0 decades off, too high in 8, and misses). About half of those references are our estimates from the dose that saturates a face, whereas the calculation is for its best site. The 12 chances that H₂ or CH₄ reacts at a collision with a metal were 1.6 decades off, too high in 12, which passes (rev-vdW-DF2 was 1.0 decades off, too high in 10, and passes). The 43 full layers' densities were 27% off, which misses. On metals the outcome was right for 42 of 43 molecules that react on heating, and 18 of 27 that leave whole, which misses. Another 5 of its slowest cases hadn't ended. No rate was checked for a precursor of Mo, Ru or Hf, on a native oxide, or for any precursor on a layer. The SiO₂ slab isn't in its lowest form. The values here count from the slab as it was prepared, unless they say otherwise.", "definitions": "Energies are electronic ones, in eV, with no zero-point term. A binding energy, a top and a reaction energy count from the surface and the molecule apart, and are negative where they lie lower. A reaction's top is its highest saddle, or what stands in for one, and its products may lie higher still. Its barrier is that top above the whole molecule's bound state, as it's given. No barrier was searched between that state and the gas or a path's start, so the desorption barrier is taken as the binding's size. A reaction's values are those of the site where its path was followed, and its product may lie lower at another. A table of the fastest reaction's rates takes each method's own fastest at each temperature. But on a layer each reaction's way in from the gas was followed too, and gives the top where it's the harder step. A layer's loss counts from the intact layer, with any co-reactant apart. It's that of one of the better-held molecules, so a weaker one may go sooner, and the last ones later. A method that has no value for it is given r²SCAN+rVV10's in the fates. Those and the uptakes are a freshly dosed layer's, before any co-reactant. A star marks what is bound to the surface, and ·H a molecule or ligand that has taken up a hydrogen.", "rates": {"about": "Rates are by transition-state theory, from each named method's energies on r²SCAN+rVV10's structures, with a value for each temperature. The spread is the range of the methods' logarithms. rev-vdW-DF2 and optB88-vdW are close kin, so their agreement shows little. Gases are ideal, with their translation, rigid rotation, symmetry number and spin. Calculated vibrations are r²SCAN+rVV10's harmonic ones, of the whole molecule and of the surface's light atoms that it engages. A small imaginary one counts as real, and any under 50 cm⁻¹ is raised to that. Estimated vibrations come from a rule of ours, which turns a gas's rigid motions into soft vibrations and is fitted to calculated ones, so their prefactors are only typical ones. On 919 calculated states, most of them outside that fit, it misses the free energy's thermal part by 12% on average (about 13-fold in a rate at 280 °C), and by far more with bulky ligands, so it's shifted to match a like calculated state where there is one. For a bulky precursor that is bonded or reacting on an insulator's layer, that shift instead comes from fits of ours to how tightly its structure is held, made on about 4,000 calculated states. With each face left out in turn, they miss those states' thermal part by 5% on average (about threefold in a rate at 250 °C). They're less sure in the most crowded states, and at a top that is no saddle. On a conductor's layer the same fits are used, and are less sure, since they were made on insulators. They're corrected there by half of their mean miss on the clean face, for that precursor or else for others. Every site is taken to cover 0.2 nm², to match the calculated one, to ignore its neighbours and to trap each molecule that strikes it while it's empty. Desorption follows from that by detailed balance. “At once” marks a constant over kT/h, about 10¹³ s⁻¹, where this theory fails and no spread is given. A reaction's rate is how fast an unreacted site is converted for good, if that were its only reaction. A product can fall back until its by-product leaves, or until a further step uses it up, which is assumed to take a second. Only the time that a site spends unreacted is counted, so a rate can exceed that step's. A layer's group that leaves as a molecule counts as lost only once it's in the gas. An H atom that splits off an arriving molecule on a metal is assumed not to return. The rate includes the wait for a molecule, so it can't exceed the collisions, and methods that all reach that limit may still differ on the barrier. Tunnelling, other conformers and a weakly bound molecule's free gliding are left out, so the spread isn't the whole error. These are single steps on an ideal face, and not rates of growth.", "celsius": [150, 250, 350], "pressures_Pa": {"precursor": 10, "inhibitor": 100, "co-reactant": 100}}, "surfaces": {"Ru(0001)": {"is": "bare Ru(0001)", "work_function_eV": {"r²SCAN+rVV10": 5.15}}, "SiO₂": {"is": "amorphous SiO₂ with 4.1 OH per nm²", "note": "This is one patch of 1.5 nm² of one glass, whose sites differ from each other and from other patches'. It has strained small rings, and hollows about 5 Å deep.", "slab's_band_edges_from_the_vacuum_eV": {"r²SCAN+rVV10": {"highest_filled": -8.15, "lowest_empty": -1.93}, "HSE06-D3(BJ)": {"highest_filled": -9.09, "lowest_empty": -1.75}}}}, "precursor_on_the_clean_surfaces": {"Ru(0001)": {"cell": "1.01 nm², 64 atoms before the gas, 3×3 k-points and 540 eV", "doubts": ["Some of these results are doubtful; see the notes after them."], "whole_molecule": {"held_by": "1 bond between its O and the face's Ru", "shortest_distances_Å": {"its O to the face's Ru": 2.21}, "bader_charge_of_the_bound_molecule_e": -0.07, "binding_energy_eV": {"r²SCAN+rVV10": -1.77, "rev-vdW-DF2": -1.39, "optB88-vdW": -1.7, "spread": "0.38 eV (21%)"}, "vibrations": "calculated", "desorption": {"log10_prefactor_per_second_at_250_C": 18.3, "log10_rate_constant_per_second": {"r²SCAN+rVV10": [-2.4, 1.6, 4.3], "rev-vdW-DF2": [2.1, 5.3, 7.3], "optB88-vdW": [-1.5, 2.3, 4.8], "spread": [4.5, 3.7, 3.0]}}}, "fastest_reaction_by_r²SCAN+rVV10_at_250_C": {"equation": "Si(OH)(OtBu)₃ → C₁₂H₂₇O₄Si* + H*, by O–H scission", "doubts": ["Some of these results are doubtful; see the notes after them."], "sort": "scission of its O–H bond", "lengths_at_its_top_Å": {"O–H, parting": 1.31}, "bader_charge_of_the_gas's_atoms_at_its_end_e": -0.95, "reaction_energy_eV": {"r²SCAN+rVV10": -2.84, "rev-vdW-DF2": -2.23, "optB88-vdW": -2.47, "spread": "0.61 eV (21%)"}, "vibrations": "calculated and estimated", "log10_prefactor_per_second_at_250_C": 12.1, "notes_on_the_results": {"doubts": ["On its path the molecule comes near its periodic image, so the values include that contact.", "Its reaction energy is that of a lower form of the product, to which no way was calculated."]}}, "other_reactions": [{"equation": "Si(OH)(OtBu)₃ → Si(OH)(OtBu)₂* + OtBu*", "doubts": ["Some of these results are doubtful; see the notes after them."], "r²SCAN+rVV10": {"reaction_energy_eV": -2.63}, "notes_on_the_results": {"doubts": ["On its path the molecule comes near its periodic image, so the values include that contact.", "Its reaction energy is that of a lower form of the product, to which no way was calculated."]}}, {"equation": "Si(OH)(OtBu)₃ → Si(OtBu)₃* + OH*", "doubts": ["Some of these results are doubtful; see the notes after them."], "r²SCAN+rVV10": {"reaction_energy_eV": -2.1}, "notes_on_the_results": {"doubts": ["At 250 °C its product mostly falls back.", "Another proposed path, which might be lower, came to nothing in DFT.", "On its path the molecule comes near its periodic image, so the values include that contact.", "Its reaction energy is that of a lower form of the product, to which no way was calculated."]}}], "notes_on_the_results": {"doubts": ["The bound molecule comes within 2.6 Å of its periodic image, so its energy includes that contact."]}}, "SiO₂": {"cell": "1.45 nm², 101 atoms before the gas, 1×1 k-points and 540 eV", "whole_molecule": {"held_by": "2 hydrogen bonds between its O and the face's H", "shortest_distances_Å": {"its O to the face's H": 1.61}, "bader_charge_of_the_bound_molecule_e": 0.08, "binding_energy_eV": {"r²SCAN+rVV10": -1.54, "rev-vdW-DF2": -1.44, "optB88-vdW": -1.87, "HSE06-D3(BJ)": -1.63, "ωB97M-V": -1.57, "spread": "0.43 eV (28%)"}, "vibrations": "calculated", "desorption": {"log10_prefactor_per_second_at_250_C": 19.8, "log10_rate_constant_per_second": {"r²SCAN+rVV10": [2.5, 5.8, 8.0], "rev-vdW-DF2": [3.6, 6.7, 8.8], "optB88-vdW": [-1.4, 2.7, 5.4], "HSE06-D3(BJ)": [1.4, 4.9, 7.3], "ωB97M-V": [2.2, 5.6, 7.8], "spread": [5.0, 4.0, 3.4]}}}, "fastest_reaction_by_r²SCAN+rVV10_at_250_C": {"equation": "Si(OH)(OtBu)₃ → C₁₂H₂₇O₄Si* + H*, by O–H scission, opening one of the face's Si–O bonds", "doubts": ["Some of these results are doubtful; see the notes after them."], "sort": "scission of its O–H bond", "lengths_at_its_top_Å": {"O–H, parting": 1.16, "O–Si, parting": 1.85, "H–O, forming": 1.24, "O–Si, forming": 1.78}, "bader_charge_of_the_gas's_atoms_at_its_end_e": -0.14, "reaction_energy_eV": {"r²SCAN+rVV10": -1.61, "rev-vdW-DF2": -1.4, "optB88-vdW": -1.84, "HSE06-D3(BJ)": -1.61, "ωB97M-V": -1.69, "spread": "0.44 eV (27%)"}, "vibrations": "calculated", "log10_prefactor_per_second_at_250_C": 12.6, "notes_on_the_results": {"doubts": ["By r²SCAN+rVV10 at 250 °C its product mostly falls back, so its rate rests on the assumed further step, and would be higher if that is quicker.", "Its reaction energy is that of a lower form of the product, to which no way was calculated."]}}, "other_reactions": [{"equation": "O–H* + Si(OH)(OtBu)₃ → O–Si(OH)(OtBu)₂* + tBuOH", "r²SCAN+rVV10": {"reaction_energy_with_the_by_product_in_the_gas_eV": -1.13}}, {"equation": "OH* + Si(OH)(OtBu)₃ → C₁₂H₂₇O₄Si* + H₂O", "r²SCAN+rVV10": {"reaction_energy_with_the_by_product_in_the_gas_eV": -0.79, "the_same_with_the_product_settled_to_a_lower_form_which_the_rates_do_not_use_eV": -0.9}}, {"equation": "O–H* + Si(OH)(OtBu)₃ → O–Si(OtBu)₃* + H₂O", "r²SCAN+rVV10": {"reaction_energy_with_the_by_product_in_the_gas_eV": -1.06}}]}}, "inhibitor_on_the_clean_surfaces": {"Ru(0001)": {"cell": "1.01 nm², 64 atoms before the gas, 3×3 k-points and 510 eV", "whole_molecule": {"held_by": "2 bonds between its S and the face's Ru", "shortest_distances_Å": {"its S to the face's Ru": 2.3}, "bader_charge_of_the_bound_molecule_e": -0.01, "binding_energy_eV": {"r²SCAN+rVV10": -2.08, "rev-vdW-DF2": -1.77, "optB88-vdW": -1.71, "spread": "0.37 eV (18%)"}, "vibrations": "calculated", "desorption": {"log10_prefactor_per_second_at_250_C": 18.3, "log10_rate_constant_per_second": {"r²SCAN+rVV10": [-5.8, -1.2, 1.9], "rev-vdW-DF2": [-2.1, 1.8, 4.5], "optB88-vdW": [-1.4, 2.4, 4.9], "spread": [4.4, 3.6, 3.0]}}}, "fastest_reaction_by_r²SCAN+rVV10_at_250_C": {"equation": "BuSH → SBu* + H*, by S–H scission", "sort": "scission of its S–H bond", "lengths_at_its_top_Å": {"S–H, parting": 1.4}, "bader_charge_of_the_gas's_atoms_at_its_end_e": -0.54, "vibrations": "calculated", "log10_prefactor_per_second_at_250_C": 12.3}, "other_reactions": [{"equation": "BuSH → C₄H₉S* + H*, by C–H scission", "doubts": ["Some of these results are doubtful; see the notes after them."], "notes_on_the_results": {"doubts": ["Its reaction energy is that of a lower form of the product, to which no way was calculated."]}}]}, "SiO₂": {"cell": "1.45 nm², 101 atoms before the gas, 1×1 k-points and 540 eV", "whole_molecule": {"held_by": "2 hydrogen bonds between its S and the face's H", "shortest_distances_Å": {"its S to the face's H": 2.17}, "bader_charge_of_the_bound_molecule_e": 0.09, "binding_energy_eV": {"r²SCAN+rVV10": -0.94, "rev-vdW-DF2": -0.9, "optB88-vdW": -1.14, "HSE06-D3(BJ)": -1.03, "ωB97M-V": -0.94, "spread": "0.24 eV (26%)"}, "vibrations": "calculated", "desorption": {"log10_prefactor_per_second_at_250_C": 17.4, "log10_rate_constant_per_second": {"r²SCAN+rVV10": [7.6, 9.5, 10.8], "rev-vdW-DF2": [8.1, 9.9, 11.1], "optB88-vdW": [5.2, 7.5, 9.1], "HSE06-D3(BJ)": [6.5, 8.6, 10.0], "ωB97M-V": [7.6, 9.5, 10.8], "spread": [2.9, 2.4, 2.0]}}}, "fastest_reaction_by_r²SCAN+rVV10_at_250_C": {"equation": "OH* + BuSH → SBu* + H₂O", "sort": "condensation of its S–H with the face's O–H group", "lengths_at_its_top_Å": {"S–H, parting": 1.68, "Si–O, parting": 1.74, "H–O, forming": 1.16, "Si–S, forming": 2.47}, "desorption_barrier_of_the_by_product_eV": {"r²SCAN+rVV10": 0.2, "rev-vdW-DF2": 0.06, "optB88-vdW": 0.13, "HSE06-D3(BJ)": 0.06, "ωB97M-V": 0.17, "spread": "0.14 eV (70%)"}, "vibrations": "calculated", "log10_prefactor_per_second_at_250_C": 11.9}, "other_reactions": [{"equation": "BuSH → SBu* + H*, by S–H scission, opening one of the face's Si–O bonds", "notes_on_the_results": {"doubts": ["At 250 °C its product mostly falls back.", "A path with a saddle 0.12 eV lower was passed over, for its poorer product or its other stages."]}}]}}, "inhibitor_layers": {"Ru(0001)": {"form": "a layer of C₄H₉S from BuSH, held by S–Ru bonds (BuSH → C₄H₉S* + ½ H₂)", "molecules_in_the_cell": 9, "molecules_per_nm2": 5.7, "height_Å": 7.7, "bonds_to_the_face": {"S–Ru": {"for_each_molecule": 2.8, "mean_Å": 2.37}}, "share_of_the_face_hidden_from_above": 0.99, "widest_opening_from_above_Å": 0.2, "widest_opening_with_one_missing_Å": 2.3, "energy_of_adding_the_first_eV": {"r²SCAN+rVV10": -2.93, "rev-vdW-DF2": -2.64, "optB88-vdW": -2.6, "spread": "0.33 eV (11%)"}, "loss_by_heat": {"equation": "C₄H₉S* → C₄H₉* + S*", "doubts": ["Some of these results are doubtful; see the notes after them."], "reaction_energy_eV": {"r²SCAN+rVV10": 0.16, "rev-vdW-DF2": 0.11, "optB88-vdW": 0.09, "spread": "0.07 eV (44%)"}, "vibrations": "calculated and estimated", "log10_rate_of_crossing_its_top_per_molecule_per_second": {"r²SCAN+rVV10": [4.7, 6.3, 7.4], "rev-vdW-DF2": [5.4, 6.8, 7.8], "optB88-vdW": [5.0, 6.5, 7.6], "spread": [0.7, 0.5, 0.4]}, "notes_on_the_results": {"doubts": ["By r²SCAN+rVV10 at 250 °C its product mostly falls back, so its rate of crossing is an upper limit on its decomposing by this path.", "In C₄H₉S* → C₄H₉* + S* nothing was followed to the gas. Its products were reached by no joined path, and may still lie far above their lowest places. So the molecule may decompose nearly as fast as it crosses that top.", "Its reaction energy is that of a lower form of the product, to which no way was calculated.", "The layer is crowded, in that its weakest molecule gains 1.0 eV less than a lone one in r²SCAN+rVV10. Any one molecule's loss can relieve that, so a fast loss may only thin the layer.", "Some states of C₄H₉S* → C₄H₈ + SH* were found at another of the layer's molecules than its first path, so the atoms that are listed for those may be a bystander's."]}}, "loss_by_H₂O": {"equation": "C₄H₉S* + H₂O → BuSH + OH*", "doubts": ["Some of these results are doubtful; see the notes after them."], "note": "In r²SCAN+rVV10 its top is crossed far faster than this, and the rate is set by the escape of what leaves.", "reaction_energy_with_the_by_product_adsorbed_eV": {"r²SCAN+rVV10": 0.85, "rev-vdW-DF2": 0.96, "optB88-vdW": 0.89, "spread": "0.11 eV (13%)"}, "reaction_energy_with_the_by_product_in_the_gas_eV": {"r²SCAN+rVV10": 2.14, "rev-vdW-DF2": 2.06, "optB88-vdW": 2.19, "spread": "0.13 eV (6%)"}, "the_same_with_the_product_settled_to_a_lower_form_which_the_rates_do_not_use_eV": {"r²SCAN+rVV10": 1.51, "rev-vdW-DF2": 1.43, "optB88-vdW": 1.52, "spread": "0.09 eV (6%)"}, "vibrations": "calculated", "notes_on_the_results": {"doubts": ["A stretch of its way has no located saddle, and a higher one may lie there.", "The layer is crowded, in that its weakest molecule gains 1.0 eV less than a lone one in r²SCAN+rVV10. Any one molecule's loss can relieve that, so a fast loss may only thin the layer."]}}}, "SiO₂": {"form": "a layer of C₄H₉S from BuSH, held by S–Si bonds, in place of some of the face's OH (BuSH + OH* → C₄H₉S* + H₂O)", "molecules_in_the_cell": 5, "molecules_per_nm2": 3.4, "height_Å": 3.5, "bonds_to_the_face": {"S–Si": {"for_each_molecule": 1.0, "mean_Å": 2.11}}, "share_of_the_face_hidden_from_above": 0.94, "widest_opening_from_above_Å": 1.6, "widest_opening_with_one_missing_Å": 2.4, "face's_protons_left_in_the_cell": {"O–H": 1}, "energy_of_adding_the_first_eV": {"r²SCAN+rVV10": 0.24, "rev-vdW-DF2": 0.19, "optB88-vdW": 0.06, "HSE06-D3(BJ)": 0.06, "ωB97M-V": 0.2, "spread": "0.18 eV (75%)"}, "notes_on_the_results": {"doubts": ["By r²SCAN+rVV10 this form wouldn't be taken up in 100 s at 100 Pa and then stay for a second, between 100 and 300 °C, so the layer may not form.", "At 200 °C, with the inhibitor at 100 Pa and what it gives off at 0.1 Pa, this layer's free energy is about 1.7 eV a cell above that of the clean face, by r²SCAN+rVV10 and a lone molecule's thermal terms. So it would fill only with more of the inhibitor, or less of that gas."]}}}, "precursor_on_a_full_layer": {"Ru(0001)": {"note": "These take the layer as given, though r²SCAN+rVV10 doesn't show it to stay at 150 or 250 or 350 °C.", "not_searched": ["The clean face's reaction Si(OH)(OtBu)₃ → Si(OtBu)₃* + OH* wasn't searched here."], "whole_molecule": {"held_by": "no bond or hydrogen bond, going by distances", "shortest_distances_Å": {"its O to an inhibitor's H": 2.38}, "height_of_its_Si_above_the_undisturbed_layer's_highest_heavy_atom_Å": 2.7, "bader_charge_of_the_bound_molecule_e": 0.01, "binding_energy_eV": {"r²SCAN+rVV10": -0.75, "rev-vdW-DF2": -0.63, "optB88-vdW": -0.97, "spread": "0.34 eV (45%)"}, "vibrations": "estimated", "desorption": {"log10_rate_constant_per_second": {"r²SCAN+rVV10": [12.1, "at once", "at once"], "rev-vdW-DF2": ["at once", "at once", "at once"], "optB88-vdW": [9.4, 11.4, 12.7]}}}}, "SiO₂": "It wasn't calculated, since this layer isn't shown to stay at any of these temperatures, by any of the methods."}, "precursor_on_a_layer_with_one_molecule_missing": {"Ru(0001)": {"note": "These take the layer as given, though r²SCAN+rVV10 doesn't show it to stay at 150 or 250 or 350 °C.", "not_searched": ["The clean face's reaction Si(OH)(OtBu)₃ → Si(OtBu)₃* + OH* wasn't searched here."], "whole_molecule": {"held_by": "no bond or hydrogen bond, going by distances", "shortest_distances_Å": {"its H to an inhibitor's H": 2.03}, "height_of_its_Si_above_the_undisturbed_layer's_highest_heavy_atom_Å": 2.0, "bader_charge_of_the_bound_molecule_e": 0.0, "binding_energy_eV": {"r²SCAN+rVV10": -0.73, "rev-vdW-DF2": -0.66, "optB88-vdW": -1.04, "spread": "0.38 eV (52%)"}, "vibrations": "estimated", "desorption": {"log10_rate_constant_per_second": {"r²SCAN+rVV10": [12.3, "at once", "at once"], "rev-vdW-DF2": ["at once", "at once", "at once"], "optB88-vdW": [8.6, 10.8, 12.2]}}}}, "SiO₂": "It wasn't calculated, since this layer isn't shown to stay at any of these temperatures, by any of the methods."}, "comparison": {"about": "These are calculated steps on ideal slabs, and no forecast of whether or where a film grows, even where the methods agree. A rule that we built on such steps called 22 of 50 published cases of selective deposition rightly (44%), where always saying “no selectivity” gets 25. What follows comes from the same states as the rates above. The precursor's uptake is how often an empty site gains it for at least a second. Where the bound molecule stays that long, every collision is assumed to count, less any that a calculated saddle before that state turns back. Otherwise it's the collisions times the chance of its likeliest reaction that leaves its central atom there. It has a range where a product can fall back or carry that atom off, or where the whole molecule, if it ignored its neighbours, would fill most sites but leaves within a second, as the further step that uses that state up takes a second or no time. Where r²SCAN+rVV10 has a by-product leave within that second, its calculated exit is the further step, and gives no range. By our own criterion the inhibitor stays where a lone molecule takes the layer's form within 100 s at 100 Pa, and then can't return to the gas within a second. A form that loses an H to a metal, or an acidic one to a bare metallic nitride's N or a metal's adsorbed O (whose hop to the metal is assumed), stays instead unless it's over 0.2 eV uphill in free energy, with that H adsorbed or gone as H₂ at 0.1 Pa, and always where we lack the H's energy. The layer is then taken to be complete, unless heat removes one of its molecules, or takes one over the top of a scission on a metal (other than a β hydrogen's), within a second, which may only thin it, and the precursor then has no rate. Nor has it where a form that wouldn't last crosses such a top, or loses one of two fragments other than H, sooner than it returns to the gas. Otherwise, where no form stays the surface is taken to be clean, though a few molecules may still break there, and where only another form does, whose layer wasn't calculated, the precursor has no rate. A layer is full by our own cut-off on what a further molecule gains, and a missing molecule's site is as it was before the inhibitor came. Further bonds, cross-links and reactions of a molecule's leftover ligands are left out, and only a few sorts of loss were searched. A form that has given off a by-product is assumed not to return, though on a hydroxylated oxide it might, by taking a neighbouring OH's proton.", "the_inhibitor's_fate": {"Ru(0001)": {"r²SCAN+rVV10": ["thins or decomposes", "thins or decomposes", "thins or decomposes"], "rev-vdW-DF2": ["thins or decomposes", "thins or decomposes", "thins or decomposes"], "optB88-vdW": ["thins or decomposes", "thins or decomposes", "thins or decomposes"]}, "SiO₂": {"r²SCAN+rVV10": ["reacts too slowly to stay", "reacts too slowly to stay", "reacts too slowly to stay"], "rev-vdW-DF2": ["reacts too slowly to stay", "reacts too slowly to stay", "reacts too slowly to stay"], "optB88-vdW": ["reacts too slowly to stay", "reacts too slowly to stay", "reacts too slowly to stay"], "HSE06-D3(BJ)": ["reacts too slowly to stay", "reacts too slowly to stay", "reacts too slowly to stay"], "ωB97M-V": ["reacts too slowly to stay", "reacts too slowly to stay", "reacts too slowly to stay"]}}, "log10_of_the_precursor's_uptake_on_Ru(0001)_over_that_on_SiO₂": {"without the inhibitor": {"r²SCAN+rVV10": ["0.0 to 4.1", "4.7 to 6.1", "5.1 to 6.9"], "rev-vdW-DF2": ["0.0 to 5.4", "5.5 to 7.8", "5.8 to 7.7"], "optB88-vdW": [0.0, "0.0 to 3.9", "2.9 to 4.6"], "spread": [5.4, 5.5, 3.1]}}, "at_250_C": {"the inhibitor": "By r²SCAN+rVV10, on Ru(0001) the inhibitor thins or decomposes, and on SiO₂ it reacts too slowly to stay. On Ru(0001) heat breaks up a better-held molecule of the layer in very roughly 10^-6 s (C₄H₉S* → C₄H₉* + S*, +0.2 eV), though its fragments may rejoin. What that leaves can differ from the calculated gap.", "without the inhibitor": "By r²SCAN+rVV10, on Ru(0001) the precursor is taken up by reacting (Si(OH)(OtBu)₃ → C₁₂H₂₇O₄Si* + H*, by O–H scission), at about 10^4 s⁻¹. On SiO₂ the precursor is taken up by reacting (Si(OH)(OtBu)₃ → C₁₂H₂₇O₄Si* + H*, by O–H scission, opening one of the face's Si–O bonds), at about 10^-2 s⁻¹, or at about 10^-1 s⁻¹ if that product, which can fall back, is used up at once. Its calculated uptake is at least tenfold faster on Ru(0001) by r²SCAN+rVV10 and rev-vdW-DF2, but left undecided between the two by optB88-vdW. It's over 1 s⁻¹ on both by optB88-vdW."}}, "run_times": {"about": "Measured hours of all the calculations that this pair draws on, most of which other records share. A card is a GPU.", "programs": ["dft", "dft", "PET-MAD-S 1.6.0", "dft-python", "simple-dftd3 1.7"], "r²SCAN+rVV10": {"core_hours": 2762.49}, "rev-vdW-DF2": {"core_hours": 303.65}, "optB88-vdW": {"core_hours": 312.2}, "HSE06-D3(BJ)": {"core_hours": 31.9, "card_hours": 0.09}, "ωB97M-V": {"core_hours": 101.94, "card_hours": 0.15}, "searches, and other runs": {"core_hours": 1159.64, "card_hours": 0.34}}}